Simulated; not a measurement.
{"formula": "ZrCu", "space_group": "Cm", "property": "phonon-limited electrical resistivity", "method": {"name": "An attempt at harmonic phonons and their coupling to each spin's electrons by linear response in PBEsol, without spin–orbit coupling", "program": "dft", "known_error": "It leaves out magnons and disorder of the spins, and in our tests it gave 0.24 to 0.79 times the measured resistivities of seven magnets that are ordered at 300 K, and Fe's current a polarisation of 21%, against 77% measured in a film (arXiv:2412.20531)."}, "notes": ["It's in PBEsol since we don't run r²SCAN's linear response on magnets."], "caution": "The crystal's structure or ground state is in some doubt; see the notes after the results.", "structure": {"cell": {"a": 6.57, "b": 8.228, "c": 5.27, "beta": 102.96}, "sites": [["Zr", "2a", 0, 0, 0], ["Zr", "2a", 0.4974, 0, 0.0306], ["Zr", "4b", 0.1344, 0.2785, 0.6106], ["Cu", "2a", 0.3053, 0, 0.4727], ["Cu", "2a", 0.8922, 0, 0.4578], ["Cu", "4b", 0.2866, 0.2505, 0.1704]], "relaxed_in": "r²SCAN", "starting_structure": "a calculated one from the Materials Project"}, "values": {"resistivity_300K_microohm_cm": null}, "ground_state": {"method": "r²SCAN", "program": "dft", "energy_above_hull_meV_per_atom": 21, "magnetic_order": "ferromagnetic", "kind_of_order_is_decided_in_this_method": false}, "notes_on_the_results": {"notes": ["No value is given. PBEsol loses its moments, so the response would be of another state than the ground state's. Either state may be the real one.", "The remaining notes are on the crystal's structure and ground state.", "The magnetic order is undecided, since the lowest states are too close to rank with confidence. DFT often gives a metal weak moments that the real one lacks, so this one's may not be real."]}, "run_times": {"this_property": ["PBEsol single point, 2 runs (8 atoms): 15 s (75 k-points, spin-polarised) and 42 s (640 k-points) on 4 vCPUs (AMD EPYC).", "PBEsol single point (8 atoms, 640 k-points, spin-polarised): 26 s on 16 vCPUs (AMD EPYC).", "PBEsol relaxation (8 atoms, 270 k-points, 8 steps): 16 s on 16 vCPUs (AMD EPYC).", "Together these used 15 vCPU-minutes."]}}